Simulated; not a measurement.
{"formula": "WFeSi", "space_group": "F-43m", "property": "Bader charges", "method": {"name": "r²SCAN, with Bader's analysis of the density", "program": "our DFT code", "known_error": "In our tests on over 100 crystals, our DFT code's and VASP's mean charges of an element differed by 0.01 e in the median, and by about 0.3 e at most, in perchlorates, where our DFT code's match a calculation with all the electrons."}, "notes": ["A Bader charge is not an oxidation state: in a salt it's usually smaller, and in an alloy it also counts how the atoms share the space.", "Our own script averages the atoms' charges, and gives any maximum of the density on a bond between two like atoms of a non-metal or metalloid to those atoms.", "The values leave out spin–orbit coupling.", "The remaining notes are on the crystal's structure and ground state.", "r²SCAN puts the magnetic metals Cr, Fe and Co too low in energy beside many of their compounds, so one that has been made can seem unstable, most of all where that element is among its competing phases.", "In an intermetallic compound, boride, carbide or silicide of a transition metal, the gap in r²SCAN can be too wide as well as too narrow."], "values": {"mean_charges_e": {"W": 0.81, "Fe": -0.74, "Si": -0.07}, "mean_basin_volumes_Å3": {"W": 15.2, "Fe": 12.5, "Si": 14.1}}, "structure": {"cell": {"a": 5.512}, "sites": [["W", "4a", 0, 0, 0], ["Fe", "4c", 0.25, 0.25, 0.25], ["Si", "4b", 0.5, 0.5, 0.5]], "relaxed_in": "r²SCAN", "starting_structure": "a calculated one from the Materials Project"}, "ground_state": {"method": "r²SCAN", "program": "our DFT code", "energy_above_hull_meV_per_atom": 97, "magnetic_order": "none"}, "notes_on_the_results": {"notes": ["The remaining notes are on the crystal's structure and ground state.", "The crystal lies 97 meV per atom above another structure of this formula, one from our own calculations in space group Cmcm."]}, "run_times": {"this_property": ["Our DFT code, r²SCAN single point with Bader charges (3 atoms, 1,024 k-points): 10 s on 4 vCPUs (AMD EPYC)."]}}